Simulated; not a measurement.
{"formula": "Zr4Pt", "space_group": "I4/mmm", "property": "plasma frequency and Fermi velocity", "method": {"name": "r²SCAN", "program": "The DFT code and BoltzTraP2 26.3.1", "known_error": "In our tests on 28 metals, its plasma frequencies missed the measured ones by 13% in the median and were mostly too high, most of all in the magnets Fe and FeSn, at 1.7 and 2.6 times the measured."}, "notes": ["BoltzTraP2 interpolated the bands from 1223 irreducible k-points. The sums over the Fermi surface are at 300 K, without spin–orbit coupling. The plasma frequency is Drude's, unscreened. All electrons are taken to have one mean free path λ, which isn't calculated. Correlations that make electrons heavier are left out.", "The remaining notes are on the crystal's structure and ground state.", "Another structure of this formula, one from Alexandria in space group I4/m, lies 6 meV per atom below the crystal."], "values": {"plasma_frequency_eV": 4.15, "rms_fermi_velocity_1e5_m_per_s": 3.86, "resistivity_times_mean_free_path_1e-16_ohm_m2": 11.9, "lowest_plasma_frequency_eV": 2.9, "highest_plasma_frequency_eV": 4.65, "resistivity_times_mean_free_path_along_best_axis_1e-16_ohm_m2": 9.71, "resistivity_times_mean_free_path_along_worst_axis_1e-16_ohm_m2": 21.7}, "structure": {"cell": {"a": 3.341, "c": 19.04}, "sites": [["Zr", "4e", 0, 0, 0.1941], ["Zr", "4e", 0, 0, 0.4136], ["Pt", "2a", 0, 0, 0]], "relaxed_in": "r²SCAN", "starting_structure": "a guess, made by putting other elements into another crystal's structure, and relaxing or resizing it with learned potentials"}, "ground_state": {"method": "r²SCAN", "program": "dft", "energy_above_hull_meV_per_atom": 71, "magnetic_order": "none"}, "notes_on_the_results": {"notes": ["The plasma frequency is 4.65 eV in the ab plane and 2.90 along c, with a root mean square of 4.15. On their own k-mesh, these sums have 0.94 states per eV and atom at the Fermi level.", "The resistivity times λ is 9.71 × 10⁻¹⁶ Ω m² in the ab plane and 21.7 along c, with a harmonic mean of 11.9."]}, "run_times": {"this_property": ["r²SCAN single point with band energies, 5 runs (5 atoms, 400 k-points): from 17 s (bands at 72 k-points) to 27 s (bands at 320 k-points) on 4 vCPUs (Intel Xeon), summing to 1.8 min.", "r²SCAN single point with band energies, 2 runs (5 atoms, 400 k-points): 4 s (bands at 456 k-points) and 9 s (bands at 1,223 k-points) on 16 vCPUs (AMD EPYC).", "BoltzTraP2, band interpolation and Boltzmann transport, 4 runs (5 atoms, 6 bands): from 4 s (72 irreducible k-points) to 11 s (1,223 irreducible k-points) on 4 vCPUs (Intel Xeon), summing to 25 s.", "Together these used 12 vCPU-minutes."]}}